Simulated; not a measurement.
{"formula": "La2Mn2O3Se2", "space_group": "I4/mmm", "property": "magnetic ordering temperature, exchange couplings and magnons", "method": {"name": "r²SCAN fit to collinear orders' energies, with a classical Monte Carlo", "program": "The DFT code and UppASD 6.0.2", "known_error": "On insulators in our tests, it came within a quarter of the measured ordering temperature for 8 of 17, and was mostly too high."}, "notes": ["The couplings are from the energies of collinear orders, with the relaxed crystal held. 12 runs were made, in cells of up to 18 atoms. The k-meshes have 32 to 64 points.", "The Curie–Weiss temperature is much rougher than an ordering temperature, and can have the wrong sign where couplings compete.", "A coupling's neighbours are the number of such pairs that an atom of its first site has, on average.", "With the same couplings, quantum spins S would have mean-field and Curie–Weiss temperatures (S + 1)/S times as large as these classical ones.", "For Cr, Mn, Fe and Ni, r²SCAN's couplings are about 1.2 to 2.2 times too strong (judging by Alaei et al., arXiv:2504.15764). Classical spins order too low, which partly hides that in the temperature.", "The remaining notes are on the crystal's structure and ground state.", "r²SCAN can choose the wrong magnetic order, or give one to a crystal that really has none."], "caution": "Some of these results are doubtful; see the notes after them.", "values": {"neel_temperature_K": 158, "mean_field_temperature_K": 518, "curie_weiss_temperature_K": -892, "model_keeps_the_order": true, "magnon_bandwidth_meV": 52, "fastest_magnon_speed_km_per_s": 15, "mean_spins_with_what_they_induce_μB": {"Mn": 5.0}, "chief_couplings": [{"pair": "Mn–Mn", "distance_Å": 2.91, "neighbours": 4, "spins": "opposed", "J_meV": -45.6}, {"pair": "Mn–Mn", "distance_Å": 4.11, "neighbours": 4, "spins": "parallel", "J_meV": -11.0}, {"pair": "Mn–Mn", "distance_Å": 5.81, "neighbours": 4, "spins": "parallel", "J_meV": -1.1}]}, "structure": {"cell": {"a": 4.11, "c": 19.157}, "sites": [["La", "4e", 0, 0, 0.1867], ["Mn", "4c", 0, 0.5, 0], ["O", "2a", 0, 0, 0], ["O", "4d", 0, 0.5, 0.25], ["Se", "4e", 0, 0, 0.4011]], "relaxed_in": "r²SCAN", "starting_structure": "a calculated one from the Materials Project"}, "measured": ["The measured magnetic order is antiferromagnetic, in a G-type pattern, at 6 K, by neutron powder diffraction (Ni et al., Physical Review B, 2010).", "The measured Néel temperature is 168.1 K, by neutron diffraction, on a powder (Free, thesis, 2011).", "A real order can be non-collinear, or repeat over a longer distance than any of the few arrangements that are calculated."], "ground_state": {"method": "r²SCAN", "program": "dft", "energy_above_hull_meV_per_atom": 0, "magnetic_order": "antiferromagnetic"}, "notes_on_the_results": {"notes": ["They are fitted to E = −Σ J e·e over pairs of unit vectors, so a positive J favours parallel spins. There are 5 couplings, out to 9.6 Å, which take in those of longer bonds. Of the couplings, 1 is too small to tell from none, and taken as none. The fit has no separate term for one bond within that reach. The fit misses the energies by 0.50 meV per spin, where those energies span 180 meV per spin.", "All of one atom's couplings add up to: Mn +134 meV. In such a sum each counts as positive where it favours this order. In the model, parallel spins lie 182 meV per spin above this order, with the structure held.", "In the model this order is stable against every small turn, so no spiral, canting or other order lies lower.", "Its layers or chains are hardly coupled, or their couplings cancel, and a lone layer or chain of such spins never quite orders. So the Monte Carlo's figure is only an estimate: the temperature at which the order spreads across the finite sample that was simulated, or across one of its layers. Whether and where the real crystal orders would depend on its anisotropy and on quantum fluctuations, which are left out.", "The magnons are from linear spin-wave theory without anisotropy. The long waves' speed in the slowest direction couldn't be settled.", "The remaining notes are on the crystal's structure and ground state.", "Without a U, the gap in r²SCAN of a compound with moments on an open d shell can be several times too narrow."]}, "run_times": {"this_property": ["r²SCAN single point, 12 runs (spin-polarised): from 8 s (9 atoms, 64 k-points) to 26 s (18 atoms, 32 k-points) on 4 vCPUs (AMD EPYC), summing to 3.5 min.", "UppASD, classical Heisenberg Monte Carlo temperature scan with the model's ground state and spin waves (4 spins and 24 couplings per cell, supercells of some thousands of spins): 46 s on 16 vCPUs (AMD EPYC).", "Together these used 26 vCPU-minutes."]}}